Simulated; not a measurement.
{"formula": "YPt2B", "space_group": "P6_222", "property": "electric field gradients and quadrupole couplings", "method": {"name": "r²SCAN", "program": "dft", "known_error": "These runs use's own PAW data, which differ from the ground state's."}, "notes": ["The gradients are for atoms at rest. Vzz is the tensor's principal value of largest size. A coupling is the size of eQVzz/h, for the isotope's tabulated quadrupole moment Q (Stone, IAEA, INDC(NDS)-0833, 2021).", "Spin–orbit coupling is left out, which can move the gradients at and beside Pt. In our tests it moved some heavy elements' by next to nothing, and Bi's in Bi₂Se₃ by over half.", "We haven't compared a gradient at Pt with measurement, so the known error doesn't cover it."], "caution": "Some of these results are doubtful; see the notes after them.", "structure": {"cell": {"a": 5.322, "c": 7.963}, "sites": [["Y", "3c", 0.5, 0, 0], ["Pt", "6i", 0.1525, 0.305, 0], ["B", "3d", 0.5, 0, 0.5]], "relaxed_in": "r²SCAN", "starting_structure": "a calculated one from the Materials Project"}, "values": {"sites": {"Y": {"Vzz_1e21_V_per_m2": -4.59, "asymmetry": 0.6}, "Pt": {"Vzz_1e21_V_per_m2": 17.9, "asymmetry": 0.39, "Vzz_axis": "at 88° to its shortest bond (to B)"}, "B": {"Vzz_1e21_V_per_m2": 1.0, "asymmetry": 0.26, "isotope": "11B", "quadrupole_coupling_size_MHz": 0.979, "highest_NQR_line_MHz": 0.495}}}, "ground_state": {"method": "r²SCAN", "program": "dft", "energy_above_hull_meV_per_atom": 0, "magnetic_order": "none"}, "notes_on_the_results": {"notes": ["By Löwdin's projections in the DFT code, Pt's d orbitals hold 8.88 electrons, and dxy + dx²−y² − (dxz + dyz)/2 − dz² is −0.18, with z along the axis of Vzz. These counts move charge from anions to cations, so they compare only between sites with like neighbours, and to about 0.03 electron. A positive imbalance makes Vzz more positive, but uneven p orbitals, which aren't counted, often outweigh it.", "The gradient at Pt is what is left of large parts that cancel.", "At Y and B, a coarser mesh of k-points may change the gradient by up to a quarter, or by 0.04 × 10²¹ V/m² where it is small."]}, "run_times": {"this_property": ["r²SCAN single point with electric field gradients (12 atoms, 1,152 k-points): 2.0 min on 4 vCPUs (Intel Xeon).", "r²SCAN single point with electric field gradients on a coarser k-mesh as a check (12 atoms, 700 k-points): 29 s on 4 vCPUs (Intel Xeon).", "r²SCAN single point (12 atoms, 700 k-points): 28 s on 4 vCPUs (AMD EPYC).", "Together these used 12 vCPU-minutes."]}}